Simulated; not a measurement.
{"formula": "C9H6FNO2", "space_group": "P2_1/c", "property": "relaxed structure and formation energy", "method": {"name": "r²SCAN+rVV10", "program": "dft", "known_error": "On molecular and organic crystals with hydrogen in our tests, none with a Hubbard U, it put 14 formation energies 0.1 eV per atom below their measured enthalpies, and made volumes 5% too small, on average. Its competing phases and elements may have used any of our builds. Put on one zero, their energies agreed within 0.13 meV per atom in nine of ten, but about one magnetic run in fifty ended in another state."}, "notes": ["The hull is built from a list of measured and predicted phases of these elements, in the same method. Most of those were relaxed by a learned potential and then loosely by DFT, which in a few left the potential's cell as it was.", "The formation energy leaves out zero-point energy, which matters with so much hydrogen, and in our tests those of compounds rich in N–H bonds lay 0.06 to 0.19 eV per atom below their measured enthalpies.", "The cohesive energy is relative to free atoms, and not to free molecules.", "An organic compound can lie far above the hull and still keep, since its bonds change only over high barriers.", "The groups are judged by their atoms' distances, and leave out bonds to metals.", "A label such as C1 counts that element's sites, in the structure's order.", "The formation energy is relative to graphite, H₂ molecules, O₂ molecules, N₂ molecules and F₂ molecules.", "Our list of phases has no other structure of this formula, so none was compared.", "In a crystal of molecules, the gap in r²SCAN+rVV10 was typically 35 to 45% narrower than by G₀W₀ in our tests."], "values": {"formation_energy_eV_per_atom": -0.359, "energy_above_hull_meV_per_atom": 229, "cohesive_energy_eV_per_atom": 5.35, "band_gap_eV": 3.24, "gap_is_direct": false, "least_direct_gap_eV": 3.32, "density_g_per_cm3": 1.65, "volume_Å3_per_atom": 9.46, "magnetic_order": "none", "covalent_groups_of_non_metals_per_formula_unit": {"C9H6FNO2": 1}, "dimensions_of_bonding": 0, "is_polar": false, "nearest_neighbours_Å": {"H–O": 1.01, "H–N": 1.02, "C–H": 1.08, "C–O": 1.25, "C–N": 1.34, "C–F": 1.35, "C–C": 1.38}, "neighbours": {"C1, C2 and C4": "1 H at 1.08 Å and 2 C at 1.38 to 1.40 Å (C–C–C 117 to 119°)", "C3": "1 F at 1.35 Å and 2 C at 1.38 and 1.39 Å", "C5 and C8": "3 C at 1.39 to 1.44 Å", "C6": "1 N at 1.38 Å and 2 C at 1.39 and 1.41 Å", "C7": "1 H at 1.08 Å, 1 N at 1.34 Å and 1 C at 1.39 Å (N–C–C 110°)", "C9": "2 O at 1.25 and 1.32 Å and 1 C at 1.43 Å", "H1, H2, H3 and H4": "1 C at 1.08 Å", "H5": "1 O at 1.01 Å, facing 1 O at 1.60 Å (O–H···O 174°)", "H6": "1 N at 1.02 Å, facing 1 O at 1.91 Å (N–H···O 160°)", "O1": "1 C at 1.25 Å", "O2": "1 H at 1.01 Å and 1 C at 1.32 Å", "N": "1 H at 1.02 Å and 2 C at 1.34 and 1.38 Å (C–N–C 110°)", "F": "1 C at 1.35 Å"}, "lowest_mixture_of_other_formulas": [{"formula": "C", "share_of_atoms": 0.447}, {"formula": "NH4HCO3", "space_group": "Pccn", "share_of_atoms": 0.263, "formation_energy_eV_per_atom": -0.965, "structure_is_from": "the Materials Project"}, {"formula": "NH4HF2", "space_group": "Pmna", "share_of_atoms": 0.21, "formation_energy_eV_per_atom": -1.183, "structure_is_from": "the Materials Project"}, {"formula": "H2O", "space_group": "R-3", "share_of_atoms": 0.079, "formation_energy_eV_per_atom": -1.067, "structure_is_from": "the Materials Project"}], "energy_above_that_mixture_meV_per_atom": 229}, "structure": {"cell": {"a": 4.297, "b": 10.705, "c": 15.802, "beta": 98.39}, "sites": [["C", "4e", 0.0051, 0.0291, 0.2079], ["C", "4e", 0.0743, 0.6223, 0.4355], ["C", "4e", 0.1389, 0.5335, 0.3759], ["C", "4e", 0.15, 0.2131, 0.0891], ["C", "4e", 0.2351, 0.1195, 0.2331], ["C", "4e", 0.3015, 0.2099, 0.173], ["C", "4e", 0.3867, 0.7521, 0.2046], ["C", "4e", 0.4366, 0.1483, 0.3115], ["C", "4e", 0.4654, 0.0826, 0.3912], ["H", "4e", 0.0656, 0.0398, 0.7485], ["H", "4e", 0.2053, 0.2168, 0.5442], ["H", "4e", 0.204, 0.6195, 0.4994], ["H", "4e", 0.2079, 0.6995, 0.662], ["H", "4e", 0.3363, 0.5831, -0.0086], ["H", "4e", 0.3713, 0.64, 0.8161], ["O", "4e", 0.3204, 0.5168, 0.9003], ["O", "4e", 0.3426, 0.6337, 0.0455], ["N", "4e", 0.4675, 0.7117, 0.7863], ["F", "4e", 0.3597, 0.0539, 0.9024]], "relaxed_in": "r²SCAN+rVV10", "before_relaxation": {"source": "a measured one from the Crystallography Open Database", "space_group": "P2_1/c", "cell": {"a": 4.418, "b": 11.073, "c": 16.113, "beta": 99.17}, "sites": [["C", "4e", 0.0098, 0.0282, 0.2087], ["C", "4e", 0.0784, 0.6195, 0.4318], ["C", "4e", 0.134, 0.5326, 0.3736], ["C", "4e", 0.1372, 0.2078, 0.093], ["C", "4e", 0.2333, 0.1174, 0.2346], ["C", "4e", 0.2912, 0.2057, 0.1757], ["C", "4e", 0.4004, 0.7468, 0.2025], ["C", "4e", 0.435, 0.1457, 0.3126], ["C", "4e", 0.4657, 0.0806, 0.3911], ["H", "4e", 0.0381, 0.0308, 0.7544], ["H", "4e", 0.1789, 0.2328, 0.5556], ["H", "4e", 0.1848, 0.6181, 0.4864], ["H", "4e", 0.2538, 0.7154, 0.6632], ["H", "4e", 0.3462, 0.5903, 0.003], ["H", "4e", 0.4045, 0.654, 0.8055], ["O", "4e", 0.3366, 0.5179, 0.8987], ["O", "4e", 0.3535, 0.6325, 0.045], ["N", "4e", 0.4841, 0.7173, 0.7831], ["F", "4e", 0.349, 0.0538, 0.9006]]}}, "measured": ["Measured at an unlisted temperature: a = 4.418 Å, b = 11.073 Å, c = 16.113 Å and β = 99.17° (Lu et al., Acta Crystallographica E, 2012; COD 2233172). The relaxed volume is 7.6% smaller. In the measured cell, the relaxed fractional coordinates put every atom but H within 0.12 Å of its measured place, and every H within 0.30 Å. A measured place of H is often rough, above all where it was found with X-rays, which hardly see H and put it too near the atom that it is bonded to."], "notes_on_the_results": {"notes": ["DFT reaches this structure both by itself and after a learned potential has taken the relaxation's first steps. No distortion of lower symmetry was looked for, except any that an order of spins or orbitals brings, so the crystal may be unstable against one.", "Its volume ends 8% smaller than in the measured structure from which it began. The calculation leaves out thermal and zero-point expansion.", "The strongest bonds, judged by their lengths, form separate C₉H₆O₂NF groups, and the shortest contact between those is H–O at 1.60 Å. Between atoms other than H it is O–O at 2.60 Å.", "No moments survive from a start with parallel spins.", "The band gap is indirect, from the zone-boundary point k = (0.5, 0, 0) to a point near k = (0.06, 0.01, −0.47). The least direct gap lies at the zone-boundary point k = (0.5, 0, 0). Here k is in the reciprocal axes of the conventional cell."]}, "run_times": {"relaxation_and_ground_state": ["The learned potential PET-MAD, first guess at the structure, which DFT may not use (76 atoms): 43 s on 4 vCPUs (AMD EPYC).", "r²SCAN+rVV10 single point, 2 runs (76 atoms, 12 k-points, spin-polarised): 20 to 52 s each on 16 vCPUs (Intel Xeon).", "r²SCAN+rVV10 relaxation, 4 runs (76 atoms): from 17 s (8 k-points, 5 steps) to 54 s (56 k-points, 2 steps) on 16 vCPUs (Intel Xeon), summing to 2.3 min.", "r²SCAN+rVV10 single point with band energies, 3 runs (76 atoms, 20 k-points): from 29 s (bands at 55 k-points) to 33 s (bands at 30 k-points) on 16 vCPUs (Intel Xeon), summing to 94 s.", "Together these used 84 vCPU-minutes."]}}